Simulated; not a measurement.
{"formula": "Na2UO2(P2O7)", "space_group": "Pna2_1", "property": "effective masses", "method": {"name": "r²SCAN without spin–orbit coupling or phonons, as the bare bands' conductivity masses, averaged over each edge's carriers at 300 K", "program": "The DFT code and BoltzTraP2 26.3.1"}, "notes": ["A carrier's mass is the harmonic mean over directions.", "The distance to the next band is the least at one k-point, among the states within 0.1 eV of the edge.", "Values are capped at 50 mₑ. A heavier mass is only rough, and the interpolation's noise can make it far too light.", "In reality an actinide's 5f bands are much changed by spin–orbit coupling and by correlation, which are left out, so the figures for any edge that is made of them are only a rough guide.", "Coordinates of k are in the reciprocal axes of the conventional cell.", "The remaining notes are on the crystal's structure and ground state.", "Where empty 5f levels set the gap, that in r²SCAN can be far narrower than a hybrid functional's, and we haven't tested it against measurement.", "With spin–orbit coupling a gap in r²SCAN is usually too narrow, so it needn't be nearer the real one than the gap without."], "caution": "Some of these results are doubtful; see the notes after them.", "values": {"electron_mass_mₑ": "over 50", "electron_masses_by_direction_mₑ": {"along c": "over 50", "along a": "over 50", "along b": "over 50"}, "electron_density_of_states_mass_mₑ": 48, "effective_density_of_conduction_states_at_300_K_per_cm3": 8.3e+21, "conduction_bottom_at": "near k = (0, 0, 0.33)", "distance_to_the_next_conduction_band_eV": 0.0, "hole_mass_mₑ": 2.8, "hole_masses_by_direction_mₑ": {"along c": 1.6, "along a": 2.6, "along b": 26}, "hole_density_of_states_mass_mₑ": 3.8, "effective_density_of_valence_states_at_300_K_per_cm3": 1.9e+20, "valence_top_at": "Γ", "distance_to_the_next_valence_band_eV": 0.0}, "structure": {"cell": {"a": 13.317, "b": 8.089, "c": 6.976}, "sites": [["Na", "4a", 0.0327, 0.017, 0], ["Na", "4a", 0.1643, 0.265, 0.2672], ["U", "4a", 0.2001, 0.7507, 0.2601], ["P", "4a", 0.0767, 0.3421, 0.7604], ["P", "4a", 0.0972, 0.7113, 0.7601], ["O", "4a", 0.0109, 0.8308, 0.7567], ["O", "4a", 0.0214, 0.7533, 0.2515], ["O", "4a", 0.0437, 0.5314, 0.7764], ["O", "4a", 0.14, 0.2915, 0.9337], ["O", "4a", 0.1447, 0.3164, 0.5882], ["O", "4a", 0.1762, 0.9697, 0.264], ["O", "4a", 0.1613, 0.7121, 0.5798], ["O", "4a", 0.1639, 0.7334, 0.9357], ["O", "4a", 0.2247, 0.5343, 0.2505]], "relaxed_in": "r²SCAN", "starting_structure": "a measured one from the Crystallography Open Database"}, "ground_state": {"method": "r²SCAN", "program": "dft", "energy_above_hull_meV_per_atom": 0, "magnetic_order": "none"}, "notes_on_the_results": {"notes": ["The conduction band comes within 0.02 eV of its bottom at Γ too.", "Electrons, whose edge lies at a point near k = (0, 0, 0.33): 89 mₑ along c, 290 along a and 1600 along b, with a harmonic mean of 190. Their band comes within 0.02 eV of that edge at Γ, where the gap counts as direct. Their density-of-states mass, with all bands and valleys, is 48.0 mₑ. At the edge's own wavevector, the next band lies 0.01 eV higher. Among the states within 0.1 eV of the edge, that vertical distance falls to zero.", "The remaining notes are on the crystal's structure and ground state.", "The ground state's band edges weren't searched for again with spin–orbit coupling, so its gap with that may be too wide."], "on_the_method": {"known_error": "We have no test on bands as narrow as its electrons', whose masses depend strongly on the functional, and whose real carriers often hop as small polarons."}}, "run_times": {"this_property": ["r²SCAN single point with band energies, 7 runs (56 atoms, 18 k-points): from 17 s (bands at 2 k-points) to 5.1 min (bands at 320 k-points) on 16 vCPUs (AMD EPYC), summing to 15 min.", "BoltzTraP2, band interpolation and Boltzmann transport (56 atoms, 26 bands, 191 irreducible k-points): 17 s on 4 vCPUs (AMD EPYC).", "Together these used 4.0 vCPU-hours."]}}